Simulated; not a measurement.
{"formula": "SrSc2Pt3", "space_group": "P4/mmm", "property": "optical response and colour of a metal", "method": {"name": "r²SCAN", "program": "dft", "known_error": "In our tests on 21 metals, its reflectance near 633 nm missed the measured one by 4 percentage points in the median, but by 19 to 28 in copper, TiN and AuAl₂, and in an earlier test by 38 in VN."}, "notes": ["The spectrum is that of independent particles, without local fields or spin–orbit coupling. The free electrons' damping isn't calculated, but taken as 0.1 eV. The transitions between bands are smeared by 0.1 eV, and their lifetimes, which would smooth peaks and dips, are left out.", "A reflectance is a flat surface's at normal incidence, and the colour is that of its mirror reflection in daylight. They and ε are means over polarisations. The film is free-standing and has that mean ε, and the sunlight is AM1.5G. The sphere is far smaller than the wavelength, and a value for a range is a mean over photon energy.", "The lowest plasmon is taken as the first energy at which ε₁ rises through zero with an ε₂ under 2, or under 5 if that zero is sharp. The strongest peak of energy loss can lie far higher. Over 8 eV ε₁ often grazes zero, so the plasmon can be many eV wide, and another zero could have counted. Its energy hasn't been tested against measurement."], "values": {"unscreened_plasma_energy_of_free_electrons_eV": 5.78, "least_unscreened_plasma_energy_over_polarisations_eV": 4.74, "polarisation_of_plasmon_and_onset": "across c", "lowest_plasmon_eV": 11.51, "interband_onset_eV": null, "reflectance_percent": {"450 nm": 42, "550 nm": 55, "633 nm": 63, "650 nm": 63}, "permittivity_at_633_nm": {"ε1": -6.8, "ε2": 13}, "interband_ε2": {"0.5 eV": 47, "0.75 eV": 19, "1 eV": 17, "1.25 eV": 21, "1.5 eV": 18, "2 eV": 12, "3 eV": 4.8, "5 eV": 9.9}, "plasmonic_quality_−ε1/ε2_at_633_nm": 0.53, "colour_CIELAB": {"L*": 80, "a*": 0, "b*": 15, "C*": 15}, "sunlight_absorbed_by_an_opaque_piece_percent": 38, "daylight_through_a_10_nm_film_percent": 39, "width_of_hyperbolic_range_eV": 0.0, "absorption_of_a_small_sphere_in_water_um2_per_um3": {"400 to 700 nm": 30, "700 to 1350 nm": 5.4}, "mean_interband_ε2_from_800_to_2500_nm": 21}, "structure": {"cell": {"a": 3.356, "c": 10.563}, "sites": [["Sr", "1a", 0, 0, 0], ["Sc", "2g", 0, 0, 0.3448], ["Pt", "1d", 0.5, 0.5, 0.5], ["Pt", "2h", 0.5, 0.5, 0.213]], "relaxed_in": "r²SCAN", "starting_structure": "a calculated one from the Alexandria database"}, "ground_state": {"method": "r²SCAN", "program": "dft", "energy_above_hull_meV_per_atom": 26, "magnetic_order": "none"}, "notes_on_the_results": {"notes": ["The free electrons' plasma energy is 5.78 eV (6.2 across c and 4.7 along c). The plasmon is given for light polarised across c, where the crystal conducts best. That polarisation's ε₁ first rises through zero at 2.89 eV, but with an ε₂ of 4.3 that is too damped to count as a plasmon. With such a loss a zero counts only if its width is under a fifth of its energy, and this one's width is 0.83 eV. The lowest zero that is sharp, or has little loss, is the plasmon at 11.51 eV.", "Up to 8 eV, the mean ε₂ of the transitions between bands has a local peak of 11 at 4.5 eV. For light polarised across c, the ε₂ of the transitions between bands is already over 1 at 0.3 eV, the lowest energy that is looked at, so no onset is given. A clear window, in which it stays under 1 just above the plasmon, is looked for only where the plasmon lies under 5 eV.", "At 633 nm, depending on the polarisation, it reflects 66% across c and 57% along c, a contrast of 9 points.", "Between 0.5 and 5 eV, a small sphere of it in water absorbs with its most prominent peak at 2.81 eV, where its cross-section for each volume is 46 μm² per μm³ and ε is −0.83 + 4.5i for the polarisation that absorbs most. The sphere's plasmon needs ε₁ near −3.5 and a small ε₂.", "From 1.01 eV to 1.62 eV, ε₁ is negative for one polarisation and positive for another, and that is the widest of several such stretches. But to count as hyperbolic it has to be larger in size than ε₂ in both, and no such range is 0.05 eV wide. Within that stretch it comes nearest at 1.16 eV, where ε is −23 + 24i across c and 9.7 + 18i along c."]}, "run_times": {"this_property": ["r²SCAN single point with independent-particle optics (6 atoms, 486 k-points, 111 bands, k·p interpolation between the k-points): 63 s on 4 vCPUs (AMD EPYC)."]}}